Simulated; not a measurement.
{"material": "P2₁/m MoTe₂(001) on P6₃/mmc Ta₄AlC₃(0001)", "family": "joints between two conductors", "design": {"substrate": "Ta4AlC3", "film": "MoTe2 P2_1/m", "fit": 1}, "method": "One abrupt interface between two stoichiometric slabs in vacuum, at 0 K, with the film strained to the substrate. Indices are on the axes of each space group's standard setting. Each crystal was relaxed beforehand in r²SCAN+rVV10 in VASP. The learned potential PET-MAD ranked its faces and endings, and with D3 chose the arrangement, and but for magnetic metals and some other magnets set the film's thinning and inner displacements and each slab's far face, which DFT holds as they are. r²SCAN+rVV10 in our DFT code (PAW, 480 eV, dipole correction) relaxed up to 6 Å on each side of the interface, and the same atoms of each slab alone, for up to three pairs of endings. The values are those of the pair with the highest work of separation less the cost of its two cuts, which is the potential's less what the bare slabs gain in DFT.", "check_against_measurements": {"summary": "The works were compared with published values for 30 pairs. The 6 pairs of solid elements, whose values rest on estimated surface energies, were 0.27 J/m² off (root mean square), but the 24 of a metal on a carbide, nitride or boride, mostly measured as liquid drops and then raised by 28% (the median by which the solid metals' calculated surface energies exceed their liquids' measured surface tensions), were 1.3 J/m² too high on average, and their differences hardly beat predicting none (1.15 against 1.26 J/m²). The work functions of 41 faces, nearly all of elements, were 0.31 eV off, and 0.11 eV too low on average. Works between other compounds, and the distance, are unchecked. About a fifth of the library was added after this comparison: most of its magnets, ordered alloys and semimetals, every crystal of over 24 atoms, and those with Pr, Nd or a noble gas.", "properties": {"work of separation": {"bar": "missed, with an error in a change of 1.18 J/m², against a bar of 0.45 and 1.44 for predicting no change", "least_change_taken_as_resolved": "1.45 J/m²"}, "contact potential": {"bar": "missed, with an error in a change of 0.41 eV, against a bar of 0.30 and 0.82 for predicting no change", "least_change_taken_as_resolved": "0.45 eV"}}}, "warnings": ["Nothing tests how far the two crystals would react in time, or whether this interface could be grown. Other faces, endings or oxygen contents can give very different values."], "caution": "Some of these results are doubtful; see the notes after them.", "substrate": {"formula": "Ta4AlC3", "space_group": "P6_3/mmc", "lattice_lengths_A": [3.118, 3.118, 24.13], "face": "(0001)", "cells_in_the_ending": 1, "outer_planes_before_relaxing": "Ta, C at 1.2 Å, Ta at 2.5 Å", "on_the_relaxed_bare_face": "each element's outermost atom lies at a depth of 0.0 Å for Ta, 1.2 Å for C and 9.8 Å for Al", "bare_work_function_eV": 4.93}, "film": {"formula": "MoTe2", "space_group": "P2_1/m", "lattice_lengths_A": [6.331, 3.497, 14.167], "face": "(001)", "cells_in_the_ending": 1, "outer_planes_before_relaxing": "Te, Te at 0.6 Å, Mo₂ at 2.1 Å", "on_the_relaxed_bare_face": "each element's outermost atom lies at a depth of 0.0 Å for Te and 1.9 Å for Mo", "note": "The lattice lengths are the unstrained crystal's, and the bare levels the strained film's.", "bare_work_function_eV": 4.76}, "fit": "3 cells of MoTe₂(001) on 8 of Ta₄AlC₃(0001), with [100] along [11-20], in 67.4 Å² and 100 atoms; the film is strained by +3.0% and −1.5% in the plane and −1.2% along its normal", "values": {"work_of_separation_J_per_m2": 1.75, "shortest_distance_across_A": 2.71, "contact_potential_eV": -0.17}, "standard_errors": {"contact_potential_eV": 0.04}, "definitions": {"work_of_separation_J_per_m2": "The energy to part the interface into two relaxed slabs, with the film still strained.", "shortest_distance_across_A": "The shortest distance between an atom of the substrate and one of the film.", "contact_potential_eV": "The film's work function less the substrate's, on the bare faces that join.", "standard_errors": "Rough allowances for tied endings, a field in a slab, charge in r²SCAN's bands or a semimetal's gap on the k-mesh. They aren't statistical, and leave out the method's own error."}, "search": ["the learned potential PET-MAD, with D3's dispersion, relaxed 64 placings of 4 pairs of endings, and has a work of separation of 2.20 J/m² for this one", "Ta₄AlC₃ ends, before relaxing and in one cell of its face, in Ta, C at 1.2 Å, Ta at 2.5 Å", "MoTe₂ ends, before relaxing and in one cell of its face, in Te, Te at 0.6 Å, Mo₂ at 2.1 Å"], "other_endings": ["in the same DFT with MoTe₂ ending in another arrangement of the same planes, which ranks 0.00 J/m² behind: contact potential −0.09 eV and work of separation 1.74 J/m², with a bare work function of 4.84 eV for MoTe₂ and Te–Ta nearest across (its joined cell's furthest atom, of Te, moved 0.41 Å)", "in the same DFT with Ta₄AlC₃ ending in Al, Ta at 2.2 Å and MoTe₂ ending in another arrangement of the same planes, which ranks 0.62 J/m² behind: contact potential +0.42 eV and work of separation 1.16 J/m², with a bare work function of 4.42 eV for Ta₄AlC₃, a bare work function of 4.84 eV for MoTe₂ and Te–Al nearest across (its joined cell's furthest atom, of Mo, moved 0.28 Å)", "another pair of endings ties with the first, in this ranking or in the potential's alone, so its values could have come first"], "bonding": "shortest distance across 2.71 Å (Te–Ta, the film's atom first); contacts within 1.17 times their covalent radii and 0.7 Å of both atoms' shortest: Te–Ta 20.8 per nm² at 2.71–3.15 Å", "structure": {"cell_A": [[6.237, 0.0, 0.0], [0.0, 10.803, 0.0], [0.0, 0.0, 36.0]], "symbols": "Al Ta C Ta C Ta C Ta Al Ta C Ta C Ta C Ta Al Ta C Ta C Ta C Ta Al Ta C Ta C Ta C Ta Al Ta C Ta C Ta C Ta Al Ta C Ta C Ta C Ta Al Ta C Ta C Ta C Ta Al Ta C Ta C Ta C Ta Te Te Mo Mo Te Te Te Te Mo Mo Te Te Te Te Mo Mo Te Te Te Te Mo Mo Te Te Te Te Mo Mo Te Te Te Te Mo Mo Te Te", "substrate_atoms": 64, "positions_from_the_learned_potential_A": [[1.56, 0.9, 6.51], [6.23, 0.0, 8.71], [6.23, 1.8, 9.9], [1.56, 0.9, 11.19], [6.24, 10.8, 12.51], [0.01, 1.8, 13.84], [1.56, 0.93, 15.1], [0.02, 0.01, 16.29], [4.68, 0.9, 6.51], [3.11, 0.0, 8.71], [3.12, 1.8, 9.9], [4.68, 0.9, 11.19], [3.12, 0.0, 12.51], [3.11, 1.8, 13.84], [4.67, 0.88, 15.12], [3.08, 0.01, 16.3], [3.12, 3.6, 6.51], [1.56, 2.7, 8.71], [1.56, 4.5, 9.9], [3.12, 3.6, 11.19], [1.56, 2.7, 12.51], [1.56, 4.5, 13.83], [3.1, 3.6, 15.12], [1.57, 2.71, 16.36], [1.56, 6.3, 6.51], [6.23, 5.41, 8.71], [6.23, 7.2, 9.9], [1.56, 6.3, 11.19], [6.24, 5.4, 12.51], [0.0, 7.2, 13.84], [1.56, 6.31, 15.12], [0.01, 5.39, 16.29], [0.0, 3.6, 6.51], [4.67, 2.7, 8.71], [4.68, 4.5, 9.9], [6.24, 3.6, 11.19], [4.68, 2.7, 12.5], [4.68, 4.5, 13.83], [0.02, 3.6, 15.12], [4.68, 2.7, 16.23], [4.68, 6.3, 6.51], [3.11, 5.41, 8.71], [3.12, 7.2, 9.9], [4.68, 6.3, 11.19], [3.12, 5.4, 12.51], [3.12, 7.2, 13.84], [4.68, 6.28, 15.09], [3.1, 5.4, 16.29], [3.12, 9.0, 6.51], [1.56, 8.11, 8.71], [1.56, 9.9, 9.9], [3.12, 9.0, 11.19], [1.56, 8.11, 12.51], [1.56, 9.91, 13.84], [3.11, 9.01, 15.13], [1.56, 8.11, 16.3], [0.0, 9.0, 6.51], [4.67, 8.11, 8.71], [4.68, 9.9, 9.9], [6.24, 9.0, 11.19], [4.68, 8.1, 12.5], [4.68, 9.9, 13.82], [0.01, 9.01, 15.13], [4.68, 8.08, 16.24], [1.01, 9.88, 29.49], [4.1, 8.08, 28.9], [1.63, 8.08, 27.55], [5.62, 9.88, 27.33], [3.16, 9.88, 26.01], [0.01, 8.09, 25.4], [3.56, 8.09, 22.41], [0.59, 9.83, 22.1], [2.99, 10.08, 20.59], [5.32, 8.1, 20.45], [1.58, 8.09, 19.14], [4.68, 9.88, 18.47], [1.01, 2.68, 29.49], [4.1, 0.88, 28.9], [1.63, 0.88, 27.55], [5.62, 2.68, 27.33], [3.16, 2.68, 26.01], [0.01, 0.89, 25.4], [3.64, 0.91, 22.61], [0.46, 2.68, 21.96], [2.95, 2.67, 20.73], [5.36, 0.63, 20.56], [1.55, 0.9, 18.81], [4.8, 2.69, 18.9], [1.01, 6.28, 29.49], [4.1, 4.48, 28.9], [1.63, 4.48, 27.55], [5.62, 6.28, 27.33], [3.16, 6.28, 26.01], [0.01, 4.49, 25.4], [3.62, 4.46, 22.61], [0.58, 6.35, 22.11], [2.97, 6.09, 20.59], [5.35, 4.74, 20.58], [1.56, 4.5, 18.73], [4.69, 6.31, 18.5]], "relaxed_positions_A": [[1.56, 0.9, 6.51], [6.23, 0.0, 8.71], [6.23, 1.8, 9.9], [1.56, 0.9, 11.19], [6.23, 10.8, 12.51], [-0.0, 1.8, 13.85], [1.56, 0.92, 15.14], [-0.0, 0.0, 16.3], [4.68, 0.9, 6.51], [3.11, 0.0, 8.71], [3.12, 1.8, 9.9], [4.68, 0.9, 11.19], [3.12, -0.0, 12.51], [3.12, 1.8, 13.85], [4.67, 0.89, 15.13], [3.1, -0.0, 16.31], [3.12, 3.6, 6.51], [1.56, 2.7, 8.71], [1.56, 4.5, 9.9], [3.12, 3.6, 11.19], [1.56, 2.7, 12.51], [1.56, 4.5, 13.84], [3.11, 3.6, 15.13], [1.57, 2.72, 16.34], [1.56, 6.3, 6.51], [6.23, 5.41, 8.71], [6.23, 7.2, 9.9], [1.56, 6.3, 11.19], [6.24, 5.4, 12.51], [0.0, 7.21, 13.85], [1.55, 6.32, 15.13], [0.01, 5.39, 16.3], [0.0, 3.6, 6.51], [4.67, 2.7, 8.71], [4.68, 4.5, 9.9], [6.24, 3.6, 11.19], [4.68, 2.7, 12.5], [4.68, 4.5, 13.85], [0.01, 3.59, 15.13], [4.68, 2.7, 16.24], [4.68, 6.3, 6.51], [3.11, 5.41, 8.71], [3.12, 7.2, 9.9], [4.68, 6.3, 11.19], [3.12, 5.4, 12.51], [3.11, 7.2, 13.86], [4.67, 6.29, 15.13], [3.08, 5.39, 16.31], [3.12, 9.0, 6.51], [1.56, 8.11, 8.71], [1.56, 9.9, 9.9], [3.12, 9.0, 11.19], [1.56, 8.1, 12.51], [1.56, 9.89, 13.85], [3.11, 9.0, 15.14], [1.56, 8.1, 16.33], [0.0, 9.0, 6.51], [4.67, 8.11, 8.71], [4.68, 9.9, 9.9], [6.24, 9.0, 11.19], [4.68, 8.1, 12.51], [4.68, 9.9, 13.84], [0.01, 9.01, 15.14], [4.68, 8.11, 16.29], [1.06, 9.9, 29.65], [4.16, 8.09, 29.07], [1.69, 8.09, 27.71], [5.68, 9.9, 27.5], [3.21, 9.89, 26.18], [0.06, 8.1, 25.57], [3.58, 8.09, 22.5], [0.6, 9.86, 22.13], [3.01, 10.06, 20.66], [5.3, 8.1, 20.49], [1.57, 8.1, 19.22], [4.68, 9.91, 18.55], [1.06, 2.69, 29.65], [4.16, 0.89, 29.07], [1.69, 0.89, 27.71], [5.68, 2.69, 27.5], [3.21, 2.69, 26.18], [0.06, 0.9, 25.57], [3.64, 0.91, 22.68], [0.47, 2.7, 22.02], [2.98, 2.7, 20.78], [5.33, 0.67, 20.62], [1.57, 0.9, 18.87], [4.8, 2.69, 18.95], [1.06, 6.3, 29.65], [4.16, 4.49, 29.07], [1.69, 4.49, 27.71], [5.68, 6.3, 27.5], [3.21, 6.29, 26.18], [0.06, 4.5, 25.57], [3.65, 4.49, 22.68], [0.59, 6.34, 22.12], [3.01, 6.13, 20.65], [5.33, 4.72, 20.62], [1.57, 4.48, 18.88], [4.69, 6.29, 18.54]], "largest_force_eV_per_A": 0.036}, "notes_on_the_results": {"warnings": ["MoTe₂ has few states at its Fermi level, which its faces, strain or doping can therefore move, and it's calculated without spin–orbit coupling."]}, "run_times": ["structure search with the learned potential PET-MAD and D3 (100 atoms): 270 s on 16 vCPUs (AMD EPYC).", "r²SCAN+rVV10 relaxation of a slab in our DFT code, 7 runs (36 to 100 atoms): 37 to 471 s each on 16 vCPUs (AMD EPYC, Intel Xeon).", "r²SCAN+rVV10 single point of a slab in our DFT code, 3 runs (100 atoms): 227 to 386 s each on 60 vCPUs (Intel Xeon).", "r²SCAN+rVV10 single point of a slab in our DFT code, 4 runs (36 to 64 atoms): 67 to 260 s each on 16 vCPUs (AMD EPYC, Intel Xeon)."]}